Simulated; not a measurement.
{"formula": "Mo2RuB2", "space_group": "Pnnm", "property": "surface energy and work function", "of": {"face": "(0 1 0)", "termination": "B, with Ru at 0.64 Å beneath it as cut"}, "method": {"name": "r²SCAN on a slab", "program": "dft", "known_error": "In our r²SCAN tests, work functions were 0.2 eV too low on average and up to 0.7 (37 faces of 16 crystals), and five elements' mean surface energies within 21% of measurement; compounds' are untested."}, "notes": ["The surface stress is rough: in our test on one face of a metal, it went from 0.8 to 1.9 N/m with the mesh and the thickness.", "The cut breaks 17.4 Mo–B (2.32 Å), 17.4 Mo–Ru (2.80 Å), 13.0 Mo–Mo (2.90 to 3.10 Å), 8.7 Ru–B (2.44 Å), 4.3 B–B (1.87 Å) and 4.3 Ru–Ru (2.71 Å) bonds per nm², for the two new faces together.", "The slab is bare and stoichiometric. A learned potential (PET-OMat) chose its cut and starting positions, from which r²SCAN relaxed it. A reconstruction may have been missed, and no other thickness was tried."], "structure": {"cell": {"a": 7.473, "b": 9.578, "c": 3.077}, "sites": [["Mo", "4g", 0.0775, 0.1389, 0], ["Mo", "4g", 0.3075, 0.8693, 0], ["Ru", "4g", 0.1187, 0.6069, 0], ["B", "4g", 0.3788, 0.2662, 0], ["B", "4g", 0.3857, 0.46, 0]], "relaxed_in": "r²SCAN", "starting_structure": "a calculated one from the Materials Project", "slab": {"atoms": 40, "thickness_A": 19.2, "surface_cell": {"a": 3.08, "b": 7.47, "gamma": 90.0}}}, "values": {"surface_energy_J_per_m2": 2.88, "work_function_eV": 5.01, "tensile_surface_stress_averaged_over_directions_N_per_m": 3.1, "outer_atoms_move_out_from_slab_middle_A": {"B": -0.21}}, "ground_state": {"method": "r²SCAN", "program": "dft", "energy_above_hull_meV_per_atom": 15, "magnetic_order": "none"}, "run_times": {"this_property": ["The learned potential PET-OMat, first guess at the structure, which DFT may not use (20 atoms): 13 s on 4 vCPUs (AMD EPYC).", "The learned potential PET-OMat, screening and relaxations of candidate slabs, 4 runs (at most 112 atoms): from 80 s (1 face) to 4.3 min (14 faces) on 16 vCPUs (AMD EPYC), summing to 9.2 min.", "r²SCAN relaxation in a fixed cell, 3 runs (40 atoms, cell with vacuum): from 28 s (60 k-points, 5 steps) to 48 s (48 k-points, 6 steps) on 16 vCPUs, summing to 2.0 min.", "r²SCAN single point, 3 runs: from 22 s (20 atoms, 1,008 k-points) to 54 s (40 atoms, 108 k-points, cell with vacuum) on 16 vCPUs (AMD EPYC), summing to 1.9 min.", "r²SCAN single point, 3 runs: from 84 s (20 atoms, 990 k-points) to 3.3 min (40 atoms, 90 k-points, cell with vacuum) on 4 vCPUs, summing to 6.8 min.", "Together these used 4.0 vCPU-hours.", "These runs were for 3 cuts of its faces together."]}}